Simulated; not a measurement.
{"formula": "Ti2FeCo", "space_group": "P4/mmm", "property": "orbital make-up of the electronic states", "method": {"name": "r²SCAN, with Löwdin's projections of the states", "program": "our DFT code", "known_error": "In our tests on 61 crystals, our DFT code and VASP agreed within 0.05 eV on a centre and 1 point on a share nine times in ten, but another choice of orbitals often changes a share by 10 to 60% of itself, and typically moves a centre by 0.1 eV, or by 0.3 for an early metal's d and 0.7 for a metal's p."}, "notes": ["Our DFT code projects the states on free atoms' orbitals, made orthogonal by Löwdin's method, and our own script averages over energy, so counts and shares are approximate.", "A shell's centre is the mean energy of the middle 80% of its filled states, over all its element's atoms, and its marks are the means around their 10% and 90% points. Its count includes its share of the bonds, so a formally empty shell has one too.", "Energies are from the Fermi level, and states are counted down to −12 eV, or −17 for Ti 3d. A shell may have gaps between its marks, so its centre is a mean and needn't be a level. Weight in a distant band can pull a mark far out, and the centre too.", "Densities of states are of both spins, and are converged to about 5%, except beside narrow peaks and in dips. Those at the Fermi level are averaged over about 0.1 eV, so beside a steep edge they take in its tail.", "The rest of the states lies in shells that aren't named, such as most elements' outer s, or in no orbital, as between the atoms. Most metals' empty p shells aren't projected on, so their neighbours' counts and shares take in part of that weight.", "The remaining notes are on the crystal's structure and ground state.", "r²SCAN puts the magnetic metals Cr, Fe and Co too low in energy beside many of their compounds, so one that has been made can seem unstable, most of all where that element is among its competing phases.", "r²SCAN can give a metal moments that are too large, or that the real one lacks, and can choose the wrong order."], "values": {"filled_shells": {"Ti 3d": {"electrons_per_atom": 2.9, "centre_eV": -2.25, "lower_mark_eV": -3.9, "upper_mark_eV": -0.8}, "Fe 3d": {"electrons_per_atom": 6.9, "centre_eV": -1.97, "lower_mark_eV": -3.4, "upper_mark_eV": -0.7}, "Co 3d": {"electrons_per_atom": 7.8, "centre_eV": -2.52, "lower_mark_eV": -3.8, "upper_mark_eV": -1.3}}, "states_at_the_fermi_level_per_eV_per_atom": 0.43, "mean_states_per_eV_per_atom_in_ranges_from_the_fermi_level": {"−1.5 to 0 eV": 0.95, "−0.3 to 0 eV": 0.45, "0 to 0.3 eV": 0.5, "0 to 1.5 eV": 1.06}, "shares_at_the_fermi_level_percent": {"Ti 3d": 45, "Fe 3d": 19, "Co 3d": 10, "the rest": 25}, "states_at_the_fermi_level_per_eV_per_atom_of_its_element": {"Ti 3d": 0.4, "Fe 3d": 0.33, "Co 3d": 0.17}}, "structure": {"cell": {"a": 2.981, "c": 5.969}, "sites": [["Ti", "2g", 0, 0, 0.2464], ["Fe", "1c", 0.5, 0.5, 0], ["Co", "1d", 0.5, 0.5, 0.5]], "relaxed_in": "r²SCAN", "starting_structure": "a calculated one from the Alexandria database"}, "ground_state": {"method": "r²SCAN", "program": "our DFT code", "energy_above_hull_meV_per_atom": 1, "magnetic_order": "ferrimagnetic"}, "notes_on_the_results": {"notes": ["Within 1.5 eV of the Fermi level the density of states, per eV and atom and averaged over about 0.1 eV, is highest (1.90) at the upper end of that range. Within 1.5 eV of the Fermi level it is lowest (0.43) at the Fermi level."]}, "run_times": {"this_property": ["Our DFT code, r²SCAN single point with density of states (4 atoms, 864 k-points, 5,324-point k-mesh for the density of states, spin-polarised): 59 s on 4 vCPUs (Intel Xeon)."]}}